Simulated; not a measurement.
{"formula": "AgVO3", "space_group": "Cmcm", "property": "effective masses", "method": {"name": "r²SCAN without spin–orbit coupling or phonons, as the bare bands' conductivity masses, averaged over each edge's carriers at 300 K", "program": "The DFT code and BoltzTraP2 26.3.1"}, "notes": ["A carrier's mass is the harmonic mean over directions.", "The distance to the next band is the least at one k-point, among the states within 0.1 eV of the edge.", "Values are capped at 50 mₑ. A heavier mass is only rough, and the interpolation's noise can make it far too light.", "The remaining notes are on the crystal's structure and ground state.", "r²SCAN puts Cu's and Ag's filled d levels too high, so such a compound's gap is typically 0.8 to 1.5 eV too narrow, and can close."], "caution": "Some of these results are doubtful; see the notes after them.", "values": {"electron_mass_mₑ": 1.5, "electron_masses_by_direction_mₑ": {"along a": 1.0, "along c": 1.3, "along b": 4.0}, "electron_density_of_states_mass_mₑ": 1.6, "effective_density_of_conduction_states_at_300_K_per_cm3": 5.1e+19, "conduction_bottom_at": "Γ", "distance_to_the_next_conduction_band_eV": 0.58, "hole_mass_mₑ": 1.9, "hole_masses_by_direction_mₑ": {"along c": 1.1, "along a": 1.5, "along b": "over 50"}, "hole_density_of_states_mass_mₑ": 4.4, "effective_density_of_valence_states_at_300_K_per_cm3": 2.3e+20, "valence_top_at": "Γ", "distance_to_the_next_valence_band_eV": 0.2}, "structure": {"cell": {"a": 5.675, "b": 11.336, "c": 5.159}, "sites": [["Ag", "4c", 0, 0.1128, 0.25], ["V", "4c", 0, 0.4477, 0.25], ["O", "4c", 0, 0.3049, 0.25], ["O", "8e", 0.2879, 0, 0]], "relaxed_in": "r²SCAN", "starting_structure": "a calculated one from the Open Quantum Materials Database"}, "ground_state": {"method": "r²SCAN", "program": "dft", "energy_above_hull_meV_per_atom": 61, "magnetic_order": "none"}, "notes_on_the_results": {"notes": ["Holes, whose edge lies at Γ: 1.12 mₑ along c, 1.46 along a and 110 along b, with a harmonic mean of 1.90. Their density-of-states mass, with all bands and valleys, is 4.38 mₑ. At the edge's own wavevector, the next band lies 0.56 eV lower. Among the states within 0.1 eV of the edge, that vertical distance falls to about 0.20 eV.", "The gap of these bands, 1.16 eV, is well under HSE06's with spin–orbit coupling, 2.39, so their edges may be other states than the real ones, or have other shapes.", "The remaining notes are on the crystal's structure and ground state.", "The crystal's relaxation began in space group Cmc2_1 with 10 atoms in the primitive cell, and ended within 0.03 Å of the higher symmetry of space group Cmcm.", "The crystal lies 61 meV per atom above another structure of this formula, one from the Materials Project in space group Cm."], "on_the_method": {"known_error": "These bands' gap is far from HSE06's, which our tests don't cover, and a light band's mass can then be off by a factor of two or more."}}, "run_times": {"this_property": ["r²SCAN single point with band energies, 2 runs (10 atoms, 48 k-points): 11 s (bands at 1 k-point) and 24 s (bands at 68 k-points) on 4 vCPUs (Intel Xeon).", "r²SCAN single point with band energies, 4 runs (10 atoms, 48 k-points): from 18 s (bands at 236 k-points) to 50 s (bands at 320 k-points) on 16 vCPUs (Intel Xeon), summing to 2.0 min.", "BoltzTraP2, band interpolation and Boltzmann transport (10 atoms, 4 bands, 445 irreducible k-points): 6 s on 4 vCPUs (AMD EPYC).", "Together these used 35 vCPU-minutes."]}}